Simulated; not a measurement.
{"formula": "RhPd4Pt4", "space_group": "I4/mmm", "property": "magnetocrystalline anisotropy and orbital moments", "method": {"name": "r²SCAN with spin–orbit coupling, in the projected form, by second variation, summed by tetrahedra, without the spins' canting", "program": "dft", "known_error": "On 20 ferromagnetic metals in our tests, given their measured structures and orders, it had the measured easy direction for 16 and the anisotropy constant within a factor of two for 10, but another order can reverse its sign. r²SCAN has no unique form for spins that can tilt. On 60 random magnets with small cells, in the DFT code but with smearing, older PAW data and coarser k-meshes, the spin–orbit part in its multicollinear form, which we trust less, differed from the projected form's by a median of 21%, and had the other sign for 6."}, "notes": ["With so heavy an element, second variation can be a third off a self-consistent result.", "The anisotropy is for 0 K, and includes the dipolar energy. We haven't tested the orbital moments against measurements.", "The remaining notes are on the crystal's structure and ground state.", "The magnetic orders were compared without spin–orbit coupling, which is strong on Rh, and can change which is lowest.", "r²SCAN can give a metal moments that are too large, or that the real one lacks, and can choose the wrong order."], "structure": {"cell": {"a": 8.317, "c": 3.908}, "sites": [["Rh", "2a", 0, 0, 0], ["Pd", "8i", 0.3313, 0, 0], ["Pt", "8h", 0.3348, 0.3348, 0]], "relaxed_in": "r²SCAN", "starting_structure": "a calculated one from the Alexandria database"}, "values": {"anisotropy_constant_MJ_per_m3": -3.07, "anisotropy_energy_meV_per_magnetic_atom": -2.6, "easy_plane_at_right_angles_to": "c", "direction_is_clear_of_the_k_point_error": true, "field_that_turns_it_out_of_the_plane_T": 19, "spin_magnetisation_T": 0.41, "orbital_moments_μB": {"spins along c": {"Rh": 0.081, "Pd": 0.012, "Pt": 0.15}, "spins along a": {"Rh": -0.001, "Pd": 0.017, "Pt": 0.153}}}, "ground_state": {"method": "r²SCAN", "program": "dft", "energy_above_hull_meV_per_atom": 23, "magnetic_order": "ferromagnetic"}, "notes_on_the_results": {"notes": ["Spin–orbit coupling is added to the collinear state by second variation. In r²SCAN the spin moments within atomic spheres are Rh 1.10, Pd 0.47, Pt 0.48 μB. The magnetic atoms are taken to be those of Rh.", "The spins lie in the plane at right angles to c. Along c they cost 2.59 meV per magnetic atom more, so K = −3.07 MJ/m³, to within about 0.46 from the k-points and how they are summed. Within the plane, a is easier than [110] by 0.47 meV per magnetic atom.", "In meV per magnetic atom, the energy along a less that along c is made of −1.81 from spin–orbit coupling in second variation with smearing, −0.77 from removing the smearing and +0.00 from the dipolar fields between the atoms (without a sample's shape). Half the change in each element's spin–orbit energy is Rh −1.33, Pd −0.14, Pt +1.01. That splits what two elements cause together equally between them, and would add up to the first part if second order were exact. Here the shares add up to −0.46, which is far from it, so they are at best a rough guide to which element causes the anisotropy.", "Orbital moments are means over a site's atoms, projected on orthogonalised (Löwdin) atomic orbitals, in second variation, and positive where parallel to the atom's spin.", "As a magnet it has no easy axis, and so no magnetic hardness.", "The dipolar part is summed over the spin density of the run without spin–orbit coupling. It leaves out each atom's field on itself, taking an atom to be all the points that lie nearest to it.", "In its projected form, r²SCAN sees the spin density only along the direction that is being tested, so a tilt of the spins away from that direction has no exchange field. Symmetry lets the spins cant when they lie along some of these directions. The projected form leaves out the energy of that canting, which can exceed the whole anisotropy, and reverse its sign.", "By the DFT code's own check, second variation's spin–orbit part may be off even in sign, through terms of higher order in the coupling or too coarse a k-mesh.", "The finest k-mesh has 9,720 points. The directions' energies are summed on it by tetrahedra, which have no smearing but converge more slowly with the k-mesh. The density, the spin and orbital moments and the elements' shares have a Gaussian smearing of 0.1 eV. The PAW data and the cutoff, of 627 eV, are the defaults of the DFT code."]}, "run_times": {"this_property": ["r²SCAN single point (9 atoms, 360 k-points, spin-polarised): 58 s on 4 vCPUs (Intel Xeon).", "NumPy and SciPy, dipolar sum over the spin density: 10 s on 4 vCPUs (Intel Xeon).", "r²SCAN single point with force-theorem magnetic anisotropy, continued from the converged state, 2 runs (9 atoms, 360 k-points, spin-polarised): 8.7 min (2,880-point k-mesh for the non-self-consistent bands) and 20 min (9,720-point k-mesh for the non-self-consistent bands) on 4 vCPUs (Intel Xeon).", "Together these used 2.0 vCPU-hours."]}}